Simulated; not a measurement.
{"formula": "K2Np2HfSe6", "space_group": "C2/m", "property": "magnetic ground state among collinear orders", "method": {"name": "r²SCAN+rVV10", "program": "dft", "known_error": "On compounds of Ce, Yb and the actinides in our tests, it told rightly whether a magnet has a net moment or is an antiferromagnet in 29 of 41, and gave moments to 30 of 43 that have no magnetic order."}, "notes": ["The moments are spins alone, and a site's is that within a sphere whose radius is about 0.4 of its atom's shortest bond.", "A label such as Se2 counts that element's sites, in the structure's order.", "The values with spin–orbit coupling rest on a further run, with no atom moved and the spins started along c. All the others leave it out. A small change in an actinide's spin doesn't show that the coupling matters little.", "A partly filled 5f shell has several states in r²SCAN, and a calculation can end in one that is up to 0.1 eV per atom above the lowest, with another gap and another ranking of the magnetic orders.", "The moments on neptunium are the spins alone, without the orbital moment, which opposes the spin and is usually as large or larger. The real moments on neptunium, and their order, may be quite different, or they may vanish.", "r²SCAN puts the filled 5f levels of neptunium too high and the empty ones too low, so the real gap may be much wider than r²SCAN's.", "With spin–orbit coupling a gap in r²SCAN+rVV10 is usually too narrow, so it needn't be nearer the real one than the gap without."], "caution": "Some of these results are doubtful; see the notes after them.", "values": {"magnetic_order": "ferromagnetic", "kind_of_order_is_decided_in_this_method": true, "net_moment_μB_per_formula_unit": 8.0, "magnetisation_T": 0.28, "site_moments_μB": {"Np": 3.69, "Hf": 0.06, "Se2": -0.03}, "with_spin_orbit": {"sizes_of_spin_moments_μB": {"Np": 3.54}, "net_spin_moment_μB_per_formula_unit": 7.76}, "without_it_on_the_same_k_points": {"sizes_of_spin_moments_μB": {"Np": 3.69}, "net_spin_moment_μB_per_formula_unit": 8.0}, "list_of_orders": [{"order": "spins opposed in none of the Np–Np pairs at 4.09 Å, half at 4.15 Å and half at 7.99 Å", "energy_meV_per_magnetic_atom": -2.5}, {"order": "spins opposed in all of the Np–Np pairs at 4.09 Å, none at 4.15 Å and none at 7.99 Å", "energy_meV_per_magnetic_atom": -1.0}, {"order": "spins opposed in none of the Np–Np pairs at 4.09 Å, none at 4.15 Å and all at 7.99 Å", "energy_meV_per_magnetic_atom": 0.0}, {"order": "parallel spins", "energy_meV_per_magnetic_atom": 0}]}, "structure": {"cell": {"a": 7.201, "b": 12.31, "c": 8.02, "beta": 107.92}, "sites": [["K", "4g", 0, 0.1726, 0], ["Np", "4h", 0, 0.3337, 0.5], ["Hf", "2c", 0, 0, 0.5], ["Se", "4i", 0.2371, 0, 0.2972], ["Se", "8j", 0.226, 0.1546, 0.704]], "relaxed_in": "r²SCAN+rVV10", "starting_structure": "a calculated one from the Alexandria database"}, "ground_state": {"method": "r²SCAN+rVV10", "program": "dft", "energy_above_hull_meV_per_atom": 21}, "notes_on_the_results": {"notes": ["By their coarse meshes of k-points, the list's energies can be several meV off.", "This is the lowest state found from 11 collinear starts. The list's distances and energies, per Np, are from rougher runs with fewer k-points, on the structure relaxed from parallel spins. With the full k-points, and relaxed only where that promised a gain, the best other state lies 1.4 meV per Np higher. The gap depends on the magnetic order: on the k-points of the final runs in r²SCAN+rVV10, an order with opposed spins at +1.4 meV per Np has a gap about 0.4 eV wider than the given order's. The list leaves out further states, from +2.8 up."]}}